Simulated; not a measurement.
{"formula": "CeCu2Si2", "space_group": "I4/mmm", "property": "the thermal expansion, the Grüneisen parameter, and the volume and bulk modulus when warm", "method": {"name": "quasi-harmonic phonons, starting from the crystal as relaxed in r²SCAN", "program": "The DFT code; the learned potential PET-OMat", "settings": {"functional": "PBEsol", "axes": false}, "run_in": "PBEsol", "by_quantity": ["bulk modulus: PBEsol, Reuss's bound at 300 K, on the crystal relaxed again in that", "Grüneisen parameter: PBEsol, quasi-harmonic to first order, at 300 K, on the crystal relaxed again in that", "heat capacity: PBEsol, quasi-harmonic to first order, at constant pressure, with the electrons' part, if any, at 300 K, on the crystal relaxed again in that", "linear thermal expansion: PBEsol, quasi-harmonic to first order, at 300 K, on the crystal relaxed again in that; a mean over directions", "mean linear thermal expansion: PBEsol, quasi-harmonic to first order, on the crystal relaxed again in that; a mean over directions"], "in_general": "Phonons at a few wavevectors are calculated with the crystal pulled and pushed, after relaxing it in the chosen functional. Grüneisen's relation gives the expansion, at the volume of 0 K. Further anharmonicity and magnetic disorder are left out. For 50 simple crystals at 300 K, PBEsol and r²SCAN were typically 5–10% off measurement, and one time in ten a quarter off (Adachi, 2009; Corruccini and Gniewek, 1961; others). The DFT code gives the forces and stresses. Our own scripts take the compliance and the phonons by finite differences, and sum over the modes. Learned potentials, on structures that they relaxed, usually guide the choice of wavevectors and swelling.", "caveats": ["Learned potentials only chose its wavevectors and screened its stability.", "Here the full approximation takes each frequency as a straight line in the strain. In our test on seven cubic crystals, a fifth to a third of its rise over the first-order value came from that simplification.", "This first-order formula was chosen here over the full quasi-harmonic one because it matched measured expansions better, and this crystal may have been among those compared."]}, "values": {"mean_linear_thermal_expansion_at_300_K_by_PBEsol_in_10⁻⁶/K": 11.0, "mean_linear_thermal_expansion_from_300_to_1000_K_by_PBEsol_in_10⁻⁶/K": 12.2, "mean_Grüneisen_parameter_at_300_K_by_PBEsol": 1.68, "thermal_pressure_coefficient_at_300_K_by_PBEsol_in_MPa/K": 4.1, "Reuss_bulk_modulus_at_300_K_by_PBEsol_in_GPa": "121.4 (and 127.1 at 0 K without vibrations)", "heat_capacity_at_constant_pressure_at_300_K_by_PBEsol_in_J/(K·mol_of_atoms)": 23.7, "volume_at_300_K_with_vibrations_by_PBEsol_in_Å³_per_atom": "15.96 (and 15.77 without them)", "mean_linear_thermal_expansion_at_300_K_in_the_full_quasi-harmonic_approximation_by_PBEsol_in_10⁻⁶/K": 11.6, "share_of_the_positive_part_of_the_expansion_at_300_K_that_modes_with_a_negative_Grüneisen_parameter_cancel_by_PBEsol_in_%": 0}, "structure": {"cell": {"a": 4.065, "c": 9.925}, "sites": [["Ce", "2a", 0, 0, 0], ["Cu", "4d", 0, 0.5, 0.25], ["Si", "4e", 0, 0, 0.3789]], "relaxed_in": "r²SCAN", "starting_structure": "a measured one from the Crystallography Open Database"}, "notes_on_the_results": {"notes": ["Thermal expansion, quasi-harmonic to first order, in the DFT code with PBEsol, after relaxing the crystal again in that method, to 15.77 Å³ per atom. There it has lost its moments, so these are the phonons of another electronic state. The phonons are frozen waves at 3 special wavevectors, in supercells of up to 10 atoms, with the crystal pulled and pushed by up to 0.8%. The wavevectors were chosen by the learned potential PET-OMat, which gives 13.5 × 10⁻⁶/K for the mean coefficient, on a structure that the potential relaxed and DFT didn't. In our tests such a set typically missed a denser one's mean coefficient by 1%, and one time in ten by 4%.", "At 300 K the mean linear coefficient is 11.0 × 10⁻⁶/K. The mean coefficient is 6.4 at 100 K, 9.8 at 200 K, 11.5 at 400 K, 11.9 at 500 K, 12.4 at 700 K, 12.8 at 1000 K and 13.3 at 1300 K, and averages 12.2 from 300 to 1000 K. The modes and the stiffness are kept as at 0 K, so a real crystal's coefficient usually rises further when hot.", "At 300 K the coefficient is the mean Grüneisen parameter, 1.68, times the heat capacity, 2.43 J/(K cm³), over three times the bulk modulus, 124.6 GPa by Reuss's bound, all at the volume that zero-point motion gives at 0 K. The first two multiply to the thermal pressure coefficient, by which the pressure rises at fixed volume: 4.10 MPa/K. The full quasi-harmonic approximation, which lets the crystal soften as it swells, gives 11.6 × 10⁻⁶/K, which is no surer. Here the full approximation takes each frequency as a straight line in the strain. In our test on seven cubic crystals, a fifth to a third of its rise over the first-order value came from that simplification.", "The lowest third of the modes, at 108 cm⁻¹ on average and with 50% of their kinetic energy on Cu, have a Grüneisen parameter of 1.62, and add 3.7 × 10⁻⁶/K to the mean coefficient. For the middle third (179 cm⁻¹, 60% on Cu) those are 1.73 and 3.8, and for the highest (336 cm⁻¹, 89% on Si) 1.67 and 3.1. In our test, a finer set of wavevectors typically moved such a parameter by under 0.1, but by up to 0.4, and a frequency by up to 6%. The electrons add 0.4 × 10⁻⁶/K to the mean coefficient. No mode at these wavevectors has a negative Grüneisen parameter.", "Zero-point motion changes the static crystal's volume by +0.52%, and warming to 300 K by a further +0.65%, which makes 15.96 Å³ per atom. That takes the bulk modulus from the static crystal's 127.1 GPa to 121.4. The heat capacity at 300 K is 23.3 J/(K·mol of atoms) at constant volume, and 23.7 at constant pressure. Of each, 0.7 is the electrons'.", "The calculated modes' frequencies follow, in cm⁻¹ at the volume of 0 K, with each one's Grüneisen parameter under an even pressure in brackets. At the zone-boundary point q = (0, 0, 1), which stands for 25.0% of the zone: 2 × 77 (1.42), 2 × 109 (1.57), 114 (2.06), 2 × 128 (2.04), 163 (1.82), 169 (1.83), 273 (1.31), 2 × 304 (1.65), 2 × 322 (1.86), 395 (1.92). At q = (1/2, 0, 1/2), which stands for 50.0% of the zone: 93 (1.68), 101 (1.79), 102 (2.01), 114 (1.21), 132 (1.52), 136 (1.90), 158 (1.68), 161 (1.69), 167 (1.86), 279 (1.65), 313 (1.67), 314 (1.81), 320 (1.61), 325 (1.44), 412 (1.80). At q = (1/2, 1/2, 0), which stands for 25.0% of the zone: 88 (1.19), 126 (1.05), 130 (1.57), 133 (1.81), 133 (1.56), 141 (1.09), 148 (2.11), 162 (1.88), 165 (1.83), 286 (1.75), 321 (1.79), 321 (1.53), 321 (1.54), 329 (1.26), 419 (1.80). Here q is in the reciprocal axes of the conventional cell.", "In DFT the crystal is stable at the wavevectors that were calculated, near the volume that zero-point motion gives it, and hasn't been tested elsewhere. The electrons are smeared by 0.25 eV, which can hide an instability that comes from states near the Fermi level. The crystal is stable throughout the zone in the learned potential PET-OMat, on a structure that the potential relaxed and DFT didn't. Left out are defects, melting and other changes of phase, and any anharmonicity beyond the modes' shift with strain. Ce keeps one valence at every temperature here, though in some real metals that changes, and the volume with it. Where Ce's does, it adds to the expansion."], "on_the_method": {"caveats": ["The wavevectors were chosen by the learned potential PET-OMat, which gives 13.5 × 10⁻⁶/K for the mean coefficient, on a structure that the potential relaxed and DFT didn't. In our tests such a set typically missed a denser one's mean coefficient by 1%, and one time in ten by 4%.", "For the middle third (179 cm⁻¹, 60% on Cu) those are 1.73 and 3.8, and for the highest (336 cm⁻¹, 89% on Si) 1.67 and 3.1. In our test, a finer set of wavevectors typically moved such a parameter by under 0.1, but by up to 0.4, and a frequency by up to 6%."]}}, "run_times": {"this_calculation": ["PBEsol single point, 34 runs: from 4 s (5 atoms, 1,125 k-points) to 25 s (10 atoms, 64 k-points, spin-polarised) on 4 vCPUs (AMD EPYC), summing to 7.3 min.", "PBEsol single point, 2 runs (10 atoms, 576 k-points, spin-polarised): 42 to 43 s each on 16 vCPUs (AMD EPYC).", "PBEsol relaxation, 2 runs (10 atoms, 240 k-points, spin-polarised, 6 steps): 67 s to 1.7 min each on 16 vCPUs.", "The learned potential PET-OMat, relaxation, and quasi-harmonic phonons in supercells (5-atom unit cell): 26 s on 4 vCPUs (Intel Xeon).", "Together these used 99 vCPU-minutes."]}}